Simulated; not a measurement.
{"formula": "Li3NbO4", "space_group": "Pmn2_1", "property": "quasiparticle band gap", "method": {"name": "G₀W₀ from r²SCAN, without phonons or spin–orbit coupling, but for the values that name the coupling", "program": "dft", "known_error": "In our tests on 47 oxides of early transition metals, G₀W₀ from r²SCAN was nearly always too wide: by 0.3 eV on average against ten band gaps, and by 1.2 against 37 edges of absorption. With Ti, V or Cr that is probably partly because our basis is incomplete."}, "notes": ["For the gap with spin–orbit coupling, each band edge is moved as the coupling moves it in r²SCAN.", "Excitons absorb light below this gap: by some tens of meV in a covalent semiconductor, by up to several tenths of an eV in an oxide, and by 1 to 4 eV where molecular ions or separate groups, such as NO₂⁻ or VO₄³⁻, hold them.", "The DFT code gives the quasiparticle levels, and our own scripts extrapolate them in plane waves and k-points and interpolate them onto a denser mesh of k-points.", "Coordinates of k are in the reciprocal axes of the conventional cell."], "caution": "Some of these results are doubtful; see the notes after them.", "structure": {"cell": {"a": 6.506, "b": 5.604, "c": 4.895}, "sites": [["Li", "2a", 0, 0.1857, 0], ["Li", "4b", 0.2459, 0.3394, 0.4987], ["Nb", "2a", 0, 0.8365, 0.5058], ["O", "2a", 0, 0.1538, 0.3986], ["O", "2a", 0, 0.8344, 0.8854], ["O", "4b", 0.2355, 0.6757, 0.3977]], "relaxed_in": "r²SCAN", "starting_structure": "a calculated one from the Open Quantum Materials Database"}, "values": {"band_gap_eV": 8.22, "gap_type": "indirect", "valence_top_at": "zone-boundary point k = (0.5, 0.5, 0.5)", "conduction_bottom_at": "Γ", "least_direct_gap_eV": 8.43, "least_direct_gap_at": "near k = (0, 0.13, 0)", "numerical_error_eV": 0.09, "quasiparticle_weight_at_valence_top": 0.77, "quasiparticle_weight_at_conduction_bottom": 0.85, "gap_between_the_same_states_in_r²SCAN_eV": 6.34, "gap_between_the_same_states_with_bare_exchange_eV": 15.6, "band_gap_with_spin_orbit_eV": 8.19, "valence_top_with_spin_orbit_at": "near k = (0.5, 0.32, 0.47)", "least_direct_gap_with_spin_orbit_eV": 8.41}, "ground_state": {"method": "r²SCAN", "program": "dft", "energy_above_hull_meV_per_atom": 21, "band_gap_eV": 5.79, "magnetic_order": "none"}, "notes_on_the_results": {"notes": ["In r²SCAN the conduction-band bottom is at a point near k = (0.32, 0, 0), where G₀W₀'s band is too near its own bottom to tell which is lower.", "G₀W₀ changes the order of the bands at the bottom's k-point: another state there starts 0.52 eV lower in r²SCAN, but G₀W₀ lifts it further.", "On 32 k-points, with the screening and the empty bands cut off at 100 eV, G₀W₀'s gap is an unconverged 7.62 eV. Extrapolating the mesh, from 16 and 32 points, changes that by 0.00 eV. Extrapolating the basis, by runs with harder PAW files and cutoffs of up to 260 eV on a coarser mesh, and by a remainder that is fitted to higher cutoffs in small cells, changes it by +0.60 eV. The numerical error is about ±0.09 eV, mostly from the basis.", "Leaving out phonons usually makes so wide a gap wider than the real one, but G₀W₀ itself can fall short here, and the two errors then partly cancel: against measured gaps with the phonons' narrowing removed, G₀W₀ from r²SCAN was 0.3 eV too narrow in MgO and 0.9 in LiF.", "Spin–orbit coupling changes r²SCAN's gap by under 0.02 eV.", "The remaining notes are on the crystal's structure and ground state.", "The crystal lies 21 meV per atom above another structure of this formula, a measured one (COD 2009724) in space group I-43m."]}, "run_times": {"this_property": ["G₀W₀@r²SCAN quasiparticle energies with their ground state, 5 runs (16 atoms): from 10 s (4 k-points, 451 bands, 100 eV screening cutoff) to 90 s (32 k-points, 451 bands, 100 eV screening cutoff) on 4 vCPUs (AMD EPYC), summing to 3.4 min.", "G₀W₀@r²SCAN quasiparticle energies with their ground state (16 atoms, 4 k-points, 1,745 bands, 260 eV screening cutoff): 33 s on 16 vCPUs (AMD EPYC).", "r²SCAN single point with band energies, 2 runs (16 atoms, 48 k-points): 8 s (bands at 7 k-points) and 8 s (bands at 3 k-points) on 4 vCPUs (AMD EPYC).", "r²SCAN+SOC single point with band energies (16 atoms, 48 k-points, with a search for the band edges over many further k-points): 9 s on 16 vCPUs (AMD EPYC).", "Together these used 26 vCPU-minutes."]}}